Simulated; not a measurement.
{"formula": "CaU2O6", "space_group": "Immm", "property": "altermagnetism and spin splitting", "method": {"name": "r²SCAN+U (U = 1 eV on uranium)", "program": "dft", "known_error": "Its classing of a given order agreed with a second analysis for all 137 antiferromagnets in our tests, so it is as sure as the calculated order and structure."}, "notes": ["The values leave out spin–orbit coupling.", "The remaining notes are on the crystal's structure and ground state.", "The moments on uranium are the spins alone, without the orbital moment, which opposes the spin and is usually as large or larger. The real moments on uranium, and their order, may be quite different, or they may vanish.", "In our tests on UO₂, CeO₂ and CeF₃, the gap in r²SCAN+U was about 1 to 3 eV too narrow (against the measured gaps in Chen and Kaltsoyannis, J. Phys. Chem. C 126, 11426, 2022; Lukens et al., Chemical Science, 2023; and Itoh et al., Journal of Luminescence, 2009).", "With spin–orbit coupling a gap in r²SCAN+U is usually too narrow, so it needn't be nearer the real one than the gap without.", "r²SCAN+U can choose the wrong magnetic order, or give one to a crystal that really has none."], "structure": {"cell": {"a": 4.022, "b": 5.338, "c": 10.8}, "sites": [["Ca", "2a", 0, 0, 0], ["U", "4i", 0, 0, 0.3325], ["O", "4h", 0, 0.2335, 0.5], ["O", "8l", 0, 0.2589, 0.1771]], "relaxed_in": "r²SCAN+U (U = 1 eV on uranium)", "starting_structure": "a calculated one, made by putting other elements into a structure from the Materials Project or the Crystallography Open Database and relaxing it with the learned potential PET-OMat"}, "values": {"is_altermagnet": false, "largest_spin_moment_within_a_sphere_μB": 0.89}, "ground_state": {"method": "r²SCAN+U", "program": "dft", "energy_above_hull_meV_per_atom": 1, "magnetic_order": "antiferromagnetic"}, "notes_on_the_results": {"notes": ["In the calculated order, spins are opposed in all of the U–U pairs at 3.62 Å and in half at 3.79 Å. The real crystal's pattern can be another.", "It isn't an altermagnet, since a translation takes one spin's atoms to the other's, which makes the two spins' bands the same at every k-point. None of the orders that were searched is one."]}}